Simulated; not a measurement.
{"formula": "FeNi2Pt", "space_group": "P4/mmm", "property": "optical response and colour of a metal", "method": {"name": "r²SCAN", "program": "dft", "known_error": "In our tests on 21 metals, its reflectance near 633 nm missed the measured one by 4 percentage points in the median, but by 19 to 28 in copper, TiN and AuAl₂, and in an earlier test by 38 in VN."}, "notes": ["The spectrum is that of independent particles, without local fields or spin–orbit coupling. The free electrons' damping isn't calculated, but taken as 0.1 eV. The transitions between bands are smeared by 0.1 eV, and their lifetimes, which would smooth peaks and dips, are left out.", "A reflectance is a flat surface's at normal incidence, and the colour is that of its mirror reflection in daylight. They and ε are means over polarisations. The film is free-standing and has that mean ε, and the sunlight is AM1.5G. The sphere is far smaller than the wavelength, and a value for a range is a mean over photon energy.", "These are the figures of the magnetic order that is given, and can change much with that order. The plasma energy and colour can be far off if the moments are false.", "The lowest plasmon is taken as the first energy at which ε₁ rises through zero with an ε₂ under 2, or under 5 if that zero is sharp.", "The remaining notes are on the crystal's structure and ground state.", "r²SCAN can give a metal moments that are too large, or that the real one lacks, and can choose the wrong order."], "values": {"unscreened_plasma_energy_of_free_electrons_eV": 5.86, "polarisation_of_plasmon_and_onset": "none, as they are those of the mean ε", "lowest_plasmon_eV": null, "interband_onset_eV": null, "reflectance_percent": {"450 nm": 69, "550 nm": 67, "633 nm": 67, "650 nm": 67}, "permittivity_at_633_nm": {"ε1": -9.5, "ε2": 34}, "interband_ε2": {"0.5 eV": 29, "0.75 eV": 47, "1 eV": 36, "1.25 eV": 41, "1.5 eV": 42, "2 eV": 33, "3 eV": 14, "5 eV": 6.1}, "plasmonic_quality_−ε1/ε2_at_633_nm": 0.28, "colour_CIELAB": {"L*": 86, "a*": 1, "b*": -1, "C*": 1}, "sunlight_absorbed_by_an_opaque_piece_percent": 32, "daylight_through_a_10_nm_film_percent": 13, "width_of_hyperbolic_range_eV": 0.0, "absorption_of_a_small_sphere_in_water_um2_per_um3": {"400 to 700 nm": 10, "700 to 1350 nm": 3.4}, "mean_interband_ε2_from_800_to_2500_nm": 40}, "structure": {"cell": {"a": 3.66, "c": 3.66}, "sites": [["Fe", "1a", 0, 0, 0], ["Ni", "2e", 0, 0.5, 0.5], ["Pt", "1c", 0.5, 0.5, 0]], "relaxed_in": "r²SCAN", "starting_structure": "a calculated one from the Alexandria database"}, "ground_state": {"method": "r²SCAN", "program": "dft", "energy_above_hull_meV_per_atom": 0, "magnetic_order": "ferromagnetic"}, "notes_on_the_results": {"notes": ["The free electrons' plasma energy is 5.86 eV (5.9 across c and 5.8 along c). The mean ε₁ first rises through zero at 1.08 eV, but with an ε₂ of 38 that is too damped to count as a plasmon. The mean ε has no plasmon up to 24 eV.", "Up to 8 eV, the mean ε₂ of the transitions between bands has local peaks of 47 at 0.8 eV and 43 at 1.4 eV. It is already over 1 at 0.3 eV, the lowest energy that is looked at, so no onset is given.", "At 633 nm, depending on the polarisation, it reflects 66% across c and 70% along c, a contrast of 4 points.", "The absorption of a small sphere of it in water has no strong, clear peak between 0.5 and 5 eV, but rises to 87 μm² per μm³ by 5 eV. The sphere's plasmon needs ε₁ near −3.5 and a small ε₂.", "From 1.41 eV to 1.62 eV, ε₁ is negative for one polarisation and positive for another, and that is the widest of several such stretches. But to count as hyperbolic it has to be larger in size than ε₂ in both, and no such range is 0.05 eV wide. Within that stretch it comes nearest at 1.56 eV, where ε is −2.7 + 42i across c and 3.1 + 46i along c."]}, "run_times": {"this_property": ["r²SCAN single point with independent-particle optics (4 atoms, 4,312 k-points, 2,156-point k-mesh for the optics, 77 bands, k·p interpolation between the k-points, spin-polarised): 2.7 min on 4 vCPUs (AMD EPYC)."]}}